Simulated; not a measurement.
{"formula": "C12H12ClCuN4O4S4", "space_group": "P-1", "property": "orbital make-up of the electronic states", "method": {"name": "r²SCAN+rVV10, with Löwdin's projections of the states", "program": "our DFT code", "known_error": "In our tests on 61 crystals, our DFT code and VASP agreed within 0.05 eV on a centre and 1 point on a share nine times in ten, but another choice of orbitals often changes a share by 10 to 60% of itself, and typically moves a centre by 0.1 eV, or by 0.3 for an early metal's d and 0.7 for a metal's p."}, "notes": ["Our DFT code projects the states on free atoms' orbitals, made orthogonal by Löwdin's method, and our own script averages over energy, so counts and shares are approximate.", "A shell's centre is the mean energy of the middle 80% of its filled states, over all its element's atoms, and its marks are the means around their 10% and 90% points. Its count includes its share of the bonds, so a formally empty shell has one too.", "What a shell has below the lowest energy that is counted, as in the 2s bands of N, O and F, is left out, so its count can be short.", "Energies are from the valence-band top, and states are counted down to −12 eV. A shell may have gaps between its marks, so its centre is a mean and needn't be a level. Weight in a distant band can pull a mark far out, and the centre too.", "The shares of the highest filled and the lowest empty state are means over any states that are degenerate with them. Those within 0.3 eV can differ, since a flatter band nearby can outweigh that state.", "The rest of the states lies in shells that aren't named, such as most elements' outer s, or in no orbital, as between the atoms. Most metals' empty p shells aren't projected on, so their neighbours' counts and shares take in part of that weight.", "The remaining notes are on the crystal's structure and ground state.", "r²SCAN+rVV10 puts Cu's and Ag's filled d levels too high, so such a compound's gap is typically 0.6 to 1.1 eV too narrow, and can close."], "structure": {"cell": {"a": 7.433, "b": 7.532, "c": 16.018, "alpha": 95.82, "beta": 90.6, "gamma": 91.38}, "sites": [["Cu", "2i", 0.2087, 0.2487, 0.2531], ["C", "2i", 0.1255, 0.7582, 0.8626], ["C", "2i", 0.1741, 0.7594, 0.1509], ["C", "2i", 0.186, 0.9259, 0.3561], ["C", "2i", 0.2141, 0.6111, 0.3621], ["C", "2i", 0.2083, 0.7836, 0.4053], ["C", "2i", 0.215, 0.8098, 0.4931], ["C", "2i", 0.2622, 0.7035, 0.6538], ["C", "2i", 0.3164, 0.1773, 0.4945], ["C", "2i", 0.2952, 0.7763, 0.9031], ["C", "2i", 0.3111, 0.788, 0.9905], ["C", "2i", 0.3282, 0.3233, 0.0169], ["C", "2i", 0.4442, 0.7857, 0.8502], ["O", "2i", 0.1665, 0.2958, 0.6863], ["O", "2i", 0.2257, 0.0977, 0.7888], ["O", "2i", 0.3016, 0.4054, 0.816], ["O", "2i", 0.4668, 0.2221, 0.7162], ["N", "2i", -0.0108, 0.7437, 0.8264], ["N", "2i", 0.1679, 0.045, 0.3165], ["N", "2i", 0.2189, 0.4705, 0.3254], ["N", "2i", 0.4322, 0.2084, 0.1931], ["H", "2i", 0.0493, 0.7779, 0.1853], ["H", "2i", 0.1673, 0.7996, 0.6814], ["H", "2i", 0.2146, 0.6209, 0.1483], ["H", "2i", 0.2109, 0.2397, 0.4612], ["H", "2i", 0.2399, 0.3804, 0.9724], ["H", "2i", 0.278, 0.8488, 0.1807], ["H", "2i", 0.2562, 0.5837, 0.6864], ["H", "2i", 0.3787, 0.2739, 0.5421], ["H", "2i", 0.2533, 0.2284, 0.0507], ["H", "2i", 0.3899, 0.4292, 0.0599], ["H", "2i", 0.3983, 0.7611, 0.6564], ["H", "2i", 0.4179, 0.1226, 0.4513], ["S", "2i", 0.1156, 0.8172, 0.0478], ["S", "2i", 0.199, 0.6231, 0.5475], ["S", "2i", 0.2292, 1.0078, 0.5559], ["S", "2i", 0.5034, 0.7824, 0.0497], ["Cl", "2i", 0.2914, 0.2546, 0.7519]], "relaxed_in": "r²SCAN+rVV10", "starting_structure": "a measured one from the Crystallography Open Database"}, "values": {"filled_shells": {"Cu 3d": {"electrons_per_atom": 9.6, "centre_eV": -0.69, "lower_mark_eV": -3.9, "upper_mark_eV": -0.1}, "C 2p": {"electrons_per_atom": 2.7, "centre_eV": -5.75, "lower_mark_eV": -9.8, "upper_mark_eV": -2.8}, "O 2p": {"electrons_per_atom": 4.7, "centre_eV": -3.74, "lower_mark_eV": -8.4, "upper_mark_eV": -1.3}, "N 2p": {"electrons_per_atom": 3.7, "centre_eV": -4.97, "lower_mark_eV": -7.1, "upper_mark_eV": -2.3}, "H 1s": {"electrons_per_atom": 0.6, "centre_eV": -5.68, "lower_mark_eV": -7.9, "upper_mark_eV": -3.2}, "S 3p": {"electrons_per_atom": 3.7, "centre_eV": -3.54, "lower_mark_eV": -7.1, "upper_mark_eV": -1.1}, "Cl 3p": {"electrons_per_atom": 1.4, "centre_eV": -8.32, "lower_mark_eV": -8.4, "upper_mark_eV": -6.6}}, "shares_within_0.3_eV_of_the_valence_band_top_percent": {"Cu 3d": 72, "C 2p": 9, "N 2p": 8, "S 3p": 5, "the rest": 6}, "shares_within_0.3_eV_of_the_conduction_band_bottom_percent": {"C 2p": 53, "S 3p": 23, "N 2p": 13, "H 1s": 2, "Cu 3d": 2, "the rest": 7}, "shares_of_the_highest_filled_state_percent": {"Cu 3d": 65, "C 2p": 10, "N 2p": 10, "S 3p": 8, "the rest": 6}, "shares_of_the_lowest_empty_state_percent": {"C 2p": 52, "S 3p": 23, "N 2p": 13, "Cu 3d": 3, "H 1s": 2, "the rest": 7}}, "ground_state": {"method": "r²SCAN+rVV10", "program": "our DFT code", "energy_above_hull_meV_per_atom": 544, "magnetic_order": "none"}, "notes_on_the_results": {"notes": ["The remaining notes are on the crystal's structure and ground state.", "Its volume ends 7% smaller than in the measured structure from which it began. The calculation leaves out thermal and zero-point expansion."]}, "run_times": {"this_property": ["Our DFT code, r²SCAN+rVV10 single point with density of states (76 atoms, 48 k-points, 256-point k-mesh for the density of states): 5.5 min on 16 vCPUs (AMD EPYC)."]}}